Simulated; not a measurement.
{"formula": "Ba2ScRuO6", "space_group": "Fm-3m", "property": "phonon spectrum", "method": {"name": "harmonic phonons by finite displacements in r²SCAN", "program": "The DFT code for the forces and phonopy 4.13 for the interpolation, with our own scripts for the force constants and sums", "known_error": "In our tests of r²SCAN on magnetic insulators, mostly with a U, the highest optical frequency at Γ, without any longitudinal shift, was typically 1% from the measured one and at worst 35% (17 crystals), and the entropy, which lacks the spins' part, up to 22% too low (4)."}, "notes": ["The force constants are from frozen waves at 4 distinct wavevectors, on a superlattice that is at least 11 Å across.", "Its magnetic state has less symmetry than its space group, as has any distortion that comes with it, which can split modes, and where it makes two kinds of one named point, the softer is listed.", "The LO–TO splitting is from Born charges and ε∞ found by perturbation theory with PBEsol+U, on the crystal as relaxed in PBEsol+U, with a U of 3.5 eV on Ru, so the longitudinal modes and the highest frequency are less sure than the rest.", "The sums over the modes are given whether or not the crystal survives to each temperature, and leave out anharmonicity, thermal expansion and the spins' part.", "An instability between the calculated wavevectors could be missed, as could a weak one to a uniform strain.", "The Debye temperature is that of a Debye spectrum with the same mean frequency, and can lie far from the usual one, which rests on the sound waves.", "The dispersion's lines are in the reciprocal axes of the conventional cell, and run from Γ up to the wave that doubles the primitive cell. A point with * is interpolated, which is least sure for the lowest branches, and can make a real mode imaginary. At ζ = 0 the longitudinal modes have their shift for that direction. The moments make some equivalent directions unlike. Each line is only one of those, and its indices don't say which.", "The remaining notes are on the crystal's structure and ground state.", "r²SCAN can choose the wrong magnetic order, or give one to a crystal that really has none."], "caution": "The crystal's structure or ground state is in some doubt; see the notes after the results.", "values": {"has_imaginary_modes": false, "highest_frequency_cm-1": 762, "optical_frequencies_at_gamma_cm-1": [122, 122, 122, 145, 145, 145, 145, 146, 146, 254, 254, 265, 288, 288, 295, 367, 367, 370, 386, 389, 389, 506, 510, 510, 513, 519, 757], "frequencies_at_zone_boundary_cm-1": {"X": [96, 98, 98, 106, 106, 145, 147, 147, 167, 177, 252, 254, 254, 271, 271, 291, 291, 323, 339, 339, 393, 393, 425, 430, 500, 500, 517, 529, 674, 722], "L": [98, 98, 99, 99, 106, 108, 175, 176, 201, 203, 203, 218, 262, 276, 280, 283, 323, 324, 361, 364, 370, 371, 437, 438, 492, 498, 531, 539, 718, 732]}, "dispersion_cm-1": {"(ζ, 0, 0)": {"ζ = 0": [0, 0, 0, 122, 122, 122, 145, 145, 145, 146, 146, 156, 254, 265, 287, 288, 295, 347, 367, 370, 386, 389, 389, 416, 506, 510, 513, 519, 661, 757], "ζ = 1/2*": [69, 70, 110, 110, 115, 115, 146, 146, 157, 189, 198, 200, 261, 269, 273, 296, 302, 302, 349, 352, 395, 397, 411, 427, 505, 505, 508, 525, 676, 744], "ζ = 1": [96, 97, 97, 106, 107, 145, 147, 150, 168, 179, 249, 255, 260, 268, 270, 297, 302, 317, 335, 339, 392, 397, 420, 432, 500, 503, 528, 530, 678, 726]}, "(ζ, ζ, 0)": {"ζ = 0": [0, 0, 0, 122, 122, 122, 145, 145, 145, 146, 146, 156, 254, 265, 287, 288, 295, 347, 367, 370, 386, 389, 389, 416, 506, 510, 513, 519, 661, 757], "ζ = 1/2*": [81, 85, 102, 110, 115, 120, 153, 170, 195, 199, 202, 206, 253, 265, 272, 285, 309, 333, 353, 358, 374, 374, 429, 436, 476, 510, 519, 520, 694, 724], "ζ = 1": [96, 98, 98, 106, 106, 145, 147, 147, 167, 177, 252, 254, 254, 271, 271, 291, 291, 323, 339, 339, 393, 393, 425, 430, 500, 500, 517, 529, 674, 722]}, "(ζ, ζ, ζ)": {"ζ = 0": [0, 0, 0, 122, 122, 122, 145, 145, 145, 146, 146, 156, 254, 261, 287, 288, 295, 348, 367, 369, 386, 389, 389, 417, 506, 510, 512, 519, 663, 757], "ζ = 1/4*": [62, 64, 101, 112, 115, 116, 157, 158, 166, 171, 177, 177, 266, 273, 280, 305, 310, 320, 356, 357, 386, 387, 414, 430, 498, 504, 522, 530, 681, 754], "ζ = 1/2": [98, 98, 99, 99, 106, 108, 175, 176, 201, 203, 203, 218, 262, 276, 280, 283, 323, 324, 361, 364, 370, 371, 437, 438, 492, 498, 531, 539, 718, 732]}}, "density_of_states": {"bin_width_cm-1": 40, "percent_of_modes": [0, 1, 17, 4, 11, 5, 10, 8, 8, 8, 7, 0, 8, 5, 0, 0, 0, 3, 3, 0]}, "mean_frequency_cm-1": 310, "mean_frequency_by_element_cm-1": {"Ba": 111, "Sc": 270, "Ru": 268, "O": 389}, "debye_temperature_of_the_mean_frequency_K": 594, "widest_gap_cm-1": 116, "branch_groups": [{"branches": 24, "range_cm-1": [0, 440], "kinetic_energy_percent": {"O": 52, "Ba": 25, "Sc": 12, "Ru": 11}}, {"branches": 4, "range_cm-1": [476, 545], "kinetic_energy_percent": {"O": 93}}, {"branches": 2, "range_cm-1": [661, 762], "kinetic_energy_percent": {"O": 95}}], "zero_point_energy_meV_per_atom": 57.6, "vibrational_free_energy_meV_per_atom": {"50 K": 57, "100 K": 56, "200 K": 45, "298 K": 27, "600 K": -69, "1000 K": -251}, "vibrational_entropy_J_per_K_mol_atoms": {"50 K": 1.4, "100 K": 5.5, "200 K": 14.5, "298 K": 21.9, "600 K": 37.4, "1000 K": 49.7}, "isochoric_heat_capacity_J_per_K_mol_atoms": {"50 K": 3.4, "100 K": 9.1, "200 K": 16.7, "298 K": 20.3, "600 K": 23.5, "1000 K": 24.4}, "isochoric_specific_heat_at_298_K_J_per_g_K": 0.392, "mean_on_site_force_constant_N_per_m": {"Ba": 113, "Sc": 212, "Ru": 538, "O": 167}, "rms_displacement_along_one_axis_at_298_K_Å": {"Ba": 0.073, "Sc": 0.062, "Ru": 0.049, "O": 0.079}, "rms_displacement_along_one_axis_at_0_K_Å": {"Ba": 0.034, "Sc": 0.04, "Ru": 0.028, "O": 0.057}}, "structure": {"cell": {"a": 8.138}, "sites": [["Ba", "8c", 0.25, 0.25, 0.25], ["Sc", "4a", 0, 0, 0], ["Ru", "4b", 0.5, 0.5, 0.5], ["O", "24e", 0.2587, 0, 0]], "relaxed_in": "r²SCAN", "starting_structure": "a calculated one from the Alexandria database"}, "ground_state": {"method": "r²SCAN", "program": "dft", "energy_above_hull_meV_per_atom": 0, "magnetic_order": "antiferromagnetic"}, "notes_on_the_results": {"notes": ["The optical frequencies at Γ are without the shift of the longitudinal modes, which takes none above the highest.", "The zone's boundary is listed only where a wave doubles the cell. The softest mode there has 100% of its kinetic energy on Ba, and moves the atoms mostly along the wavevector. Ba moves furthest.", "The forces are those of its calculated antiferromagnetic order at 0 K.", "The remaining notes are on the crystal's structure and ground state.", "Without a U, the gap in r²SCAN of a compound with moments on an open d shell can be several times too narrow.", "The ground state leaves out spin–orbit coupling, which is strong on Ru, and can change or remove the moments, and with them the order and any gap."]}, "run_times": {"this_property": ["r²SCAN single point, 30 runs (spin-polarised): from 20 s (20 atoms, 256 k-points) to 91 s (40 atoms, 128 k-points) on 16 vCPUs (AMD EPYC), summing to 28 min.", "PBEsol+U single point, 3 runs (20 atoms, spin-polarised): from 10 s (36 k-points) to 32 s (256 k-points) on 4 vCPUs (AMD EPYC), summing to 69 s.", "PBEsol+U relaxation (20 atoms, 64 k-points, spin-polarised, 5 steps): 12 s on 16 vCPUs (AMD EPYC).", "PBEsol+U single point with band energies, 2 runs (20 atoms, 150 k-points, spin-polarised): 15 s (bands at 19 k-points) and 20 s (bands at 80 k-points) on 16 vCPUs (AMD EPYC).", "PBEsol+U single point with band energies (20 atoms, 150 k-points, bands at 6 k-points, spin-polarised): 28 s on 4 vCPUs (AMD EPYC).", "PBEsol+U DFPT permittivity and Born charges with their ground state (20 atoms, 96 k-points, further k-points of its own for the field's response, spin-polarised): 70 s on 16 vCPUs (AMD EPYC).", "phonopy, phonon spectrum and thermal properties from given force constants (10 atoms): 5 s on 4 vCPUs (AMD EPYC).", "phonopy, phonon density of states from given force constants (10 atoms): 3 s on 4 vCPUs (AMD EPYC).", "phonopy, phonon dispersion from given force constants (10 atoms): 3 s on 4 vCPUs (AMD EPYC).", "Together these used 8.2 vCPU-hours."]}}